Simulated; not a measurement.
{"formula": "NaFe2Cl6", "space_group": "C2", "property": "Bader charges", "method": {"name": "r²SCAN+U+rVV10 (U = 2.5 eV on Fe), with Bader's analysis of the density", "program": "our DFT code", "known_error": "In our tests on over 100 crystals, our DFT code's and VASP's mean charges of an element differed by 0.01 e in the median, and by about 0.3 e at most, in perchlorates, where our DFT code's match a calculation with all the electrons."}, "notes": ["Sites are numbered by element in the order of the structure's list, and are given only where an element's atoms differ by 0.05 e or more.", "A Bader charge is not an oxidation state: in a salt it's usually smaller, and in an alloy it also counts how the atoms share the space.", "Our own script averages the atoms' charges, and gives any maximum of the density on a bond between two like atoms of a non-metal or metalloid to those atoms.", "The remaining notes are on the crystal's structure and ground state.", "In our tests on five chlorides and bromides, the gap in r²SCAN with a U was up to 1.5 eV too narrow.", "r²SCAN+U+rVV10 can choose the wrong magnetic order, or give one to a crystal that really has none.", "With a U, an order of the d orbitals can distort a crystal far more than it really does."], "caution": "The crystal's structure or ground state is in some doubt; see the notes after the results.", "structure": {"cell": {"a": 12.719, "b": 11.504, "c": 6.485, "beta": 100.41}, "sites": [["Na", "2a", 0, 0, 0], ["Na", "2b", 0, 0.2057, 0.5], ["Fe", "4c", 0.1943, 0.5188, 0.5404], ["Fe", "4c", 0.2032, 0.6983, 0.031], ["Cl", "4c", 0.1172, 0.1849, 0.8862], ["Cl", "4c", 0.1168, 0.8413, 0.8436], ["Cl", "4c", 0.1295, 0.019, 0.3956], ["Cl", "4c", 0.1321, 0.3655, 0.3616], ["Cl", "4c", 0.1336, 0.6762, 0.3531], ["Cl", "4c", 0.1356, 0.5221, 0.8465]], "relaxed_in": "r²SCAN+U+rVV10 (U = 2.5 eV on Fe)", "starting_structure": "a calculated one from the Alexandria database"}, "values": {"mean_charges_e": {"Na": 0.88, "Fe": 1.47, "Cl": -0.64}, "charges_of_unlike_sites_e": {"Fe1": 1.61, "Fe2": 1.32, "Cl1": -0.73, "Cl2": -0.69, "Cl3": -0.63, "Cl4": -0.58, "Cl5": -0.59, "Cl6": -0.6}, "mean_basin_volumes_Å3": {"Na": 9.0, "Fe": 12.6, "Cl": 33.0}}, "ground_state": {"method": "r²SCAN+U+rVV10", "program": "our DFT code", "energy_above_hull_meV_per_atom": 71, "magnetic_order": "antiferromagnetic", "kind_of_order_is_decided_in_this_method": false}, "notes_on_the_results": {"notes": ["The remaining notes are on the crystal's structure and ground state.", "The crystal's relaxation began in space group C2/c with 18 atoms in the primitive cell, and didn't keep that symmetry.", "The magnetic order is undecided, since the lowest states are too close to rank with confidence."]}, "run_times": {"this_property": ["Our DFT code, r²SCAN+U+rVV10 single point with Bader charges (18 atoms, 96 k-points, spin-polarised): 75 s on 16 vCPUs (AMD EPYC)."]}}